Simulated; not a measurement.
{"formula": "KHf2(AsO4)3", "space_group": "R-3c", "property": "effective masses", "method": {"name": "r²SCAN without spin–orbit coupling or phonons, as the bare bands' conductivity masses, averaged over each edge's carriers at 300 K", "program": "The DFT code and BoltzTraP2 26.3.1", "known_error": "In our tests against HSE06 with spin–orbit coupling, r²SCAN's mean masses were 8% off for the electrons of 12 semiconductors and 13% off for the holes of nine, which were mostly too light."}, "notes": ["A carrier's mass is the harmonic mean over directions.", "The distance to the next band is the least at one k-point, among the states within 0.1 eV of the edge.", "The remaining notes are on the crystal's structure and ground state.", "The gap in r²SCAN is typically 20 to 30% too narrow, by our tests."], "structure": {"cell": {"a": 9.08, "c": 24.404}, "sites": [["K", "6b", 0, 0, 0], ["Hf", "12c", 0, 0, 0.1473], ["As", "18e", 0.2846, 0, 0.25], ["O", "36f", 0.0282, 0.1906, 0.9058], ["O", "36f", 0.0438, 0.2048, 0.1945]], "relaxed_in": "r²SCAN", "starting_structure": "a calculated one from the Materials Cloud three-dimensional crystals database, as copied in the data set Massive Atomic Diversity"}, "values": {"electron_mass_mₑ": 0.56, "electron_masses_by_direction_mₑ": {"in the ab plane": 0.53, "along c": 0.62}, "electron_density_of_states_mass_mₑ": 0.54, "effective_density_of_conduction_states_at_300_K_per_cm3": 1e+19, "conduction_bottom_at": "Γ", "distance_to_the_next_conduction_band_eV": 0.38, "hole_mass_mₑ": 2.5, "hole_masses_by_direction_mₑ": {"in the ab plane": 1.9, "along c": 6.7}, "hole_density_of_states_mass_mₑ": 2.7, "effective_density_of_valence_states_at_300_K_per_cm3": 1.1e+20, "valence_top_at": "Γ", "distance_to_the_next_valence_band_eV": 0.0}, "ground_state": {"method": "r²SCAN", "program": "dft", "energy_above_hull_meV_per_atom": 0, "magnetic_order": "none"}, "run_times": {"this_property": ["r²SCAN single point with band energies, 5 runs (36 atoms, 16 k-points): from 12 s (bands at 16 k-points) to 85 s (bands at 320 k-points) on 16 vCPUs (AMD EPYC), summing to 3.9 min.", "BoltzTraP2, band interpolation and Boltzmann transport (36 atoms, 10 bands, 158 irreducible k-points): 6 s on 4 vCPUs (AMD EPYC).", "Together these used 62 vCPU-minutes."]}}